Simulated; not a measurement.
{"formula": "Mg3Nb2O8", "space_group": "Cmce", "property": "point defect", "of": {"defect": "O vacancy", "site": ["O", "8f", 0, 0.2434, 0.2322]}, "method": {"name": "DD-RSH-CAM supercell at one k-point, with the atoms held where r²SCAN left them after a search in PBEsol, and corrected for its size", "program": "VASP 6.6.1, with our DFT code for the band gap and the permittivities, and pydefect 0.10.1 for the correction", "known_error": "Seven anion vacancies' levels were 0.2 eV from measured ones on average."}, "notes": ["A charge more negative than −2 would be unusual for this defect, and isn't counted.", "The remaining notes are on the crystal's structure and ground state.", "In a wide-gap oxide of Ti, V, Nb, Ta, Mo or W, the gap in r²SCAN is typically 0 to 15% below the measured edge of absorption, by our tests."], "caution": "Some of these results are doubtful; see the notes after them.", "structure": {"cell": {"a": 6.124, "b": 11.861, "c": 8.574}, "sites": [["Mg", "4a", 0, 0, 0], ["Mg", "8e", 0.25, 0.1305, 0.25], ["Nb", "8f", 0, 0.1246, 0.6176], ["O", "8f", 0, 0.0012, 0.2423], ["O", "8f", 0, 0.2434, 0.2322], ["O", "16g", 0.2418, 0.1162, 0.4917]], "relaxed_in": "r²SCAN", "starting_structure": "a guess, made by putting other elements into another crystal's structure, and relaxing or resizing it with learned potentials"}, "values": {"host_band_gap_eV": 7.95, "stable_charges": [2, 1, 0, -1], "further_charges_may_be_stable": true, "transition_levels": [{"charges": "+2/+1", "above_valence_band_eV": 5.5, "below_conduction_band_eV": 2.45}, {"charges": "+1/0", "above_valence_band_eV": 5.66, "below_conduction_band_eV": 2.29}, {"charges": "0/-1", "above_valence_band_eV": 6.69, "below_conduction_band_eV": 1.26}]}, "ground_state": {"method": "r²SCAN", "program": "our DFT code", "energy_above_hull_meV_per_atom": 46, "magnetic_order": "none"}, "notes_on_the_results": {"notes": ["Charges from +2 to −4 were calculated, in a supercell of 78 atoms whose images lie 10.5 Å apart. There, at one mean-value k-point, away from Γ, VASP relaxed 21 defect structures with PBEsol, and then, with r²SCAN, the best at each charge that the defect held. A relaxation stops, often at its first step in the second functional, once it is predicted to gain under 4 meV more in the first or 8 meV in the second, and that gain is counted. One that runs out of steps may have up to 50 meV left. The size correction (after Kumagai and Oba) uses a static permittivity of 8.1 to 9.1 by axis. Of three sites it is on the one that is lowest at a charge of +2, by 2.11 and 2.88 eV in PBEsol. Its other charges were started only there, and on another site its levels may differ.", "VASP then ran DD-RSH-CAM on eight of the defect's structures and on the perfect cell, with the atoms held. Those are the states that were stable in r²SCAN or might become so, and the hybrid hasn't tested any other charge. The valence-band top is the perfect cell's highest level, moved by r²SCAN's step from its k-point to the true top, and the gap of 7.9 eV is DD-RSH-CAM's by our DFT code. DD-RSH-CAM's share of exact exchange falls from 100% at short range to 29% at long range, which is the inverse of the crystal's electronic permittivity, and is half way between at 0.3 Å. Where a band edge is made of d levels whose shell isn't full, DD-RSH-CAM's gap can be far too wide: by 1 to 3 eV in the monoxides from MnO to NiO (Liu et al., 2020, J. Phys.: Condens. Matter 32, 015502). In our tests it is 0.7 eV too wide in TiO₂, whose shell is empty, and in LiCoO₂, whose cobalt has no moment, it is 6.5 eV where HSE06 gives 4.2.", "The study in r²SCAN has these doubts. At a charge of −3, but for the move of the conduction-band bottom to HSE06's, electrons are bound hardly more deeply than in the perfect crystal, if at all, and may lie on the host. So that charge isn't counted. By this method an electron also traps itself in the perfect crystal, by 0.91 eV, so no more than the rest of its depth binds it to the defect. Whether a charge more negative than −1 is stable isn't known, since that turns on an energy that this method can't give. The hybrid ran only on its structures, so a level beside a charge of −3 isn't settled here either.", "At a charge of −2 it was run only without spin, between two states that have spin. So a lower state there may have been missed, and the level that skips it isn't settled.", "As the Fermi level rises through the gap, the defect's charge seems to go from +2 to +1, then 0, then −1, then −3. (+2/+1) lies 5.50 eV above the valence-band top and 2.45 eV below the conduction-band bottom. (+1/0) lies 5.66 eV above the valence-band top and 2.29 eV below the conduction-band bottom. (0/−1) lies 6.69 eV above the valence-band top and 1.26 eV below the conduction-band bottom. (−1/−3) isn't settled, and came out 6.91 eV above the valence-band top and 1.04 eV below the conduction-band bottom. It takes more than one electron at once (negative U), and there the charge −2 lies 0.47 eV higher.", "Counting from the valence-band top, the study from r²SCAN's energies, in HSE06's gap of 6.1 eV, has (+2/+1) at 4.22 eV; (+1/0) unsettled at 4.42 eV; (0/−1) at 5.46 eV; (−1/−3) at 5.97 eV. That puts (+2/+1) 1.89 eV, (0/−1) 0.65 eV and (−1/−3) 0.14 eV below HSE06's conduction-band bottom. That study's energy at a charge of +1 isn't plain r²SCAN's, whose self-interaction tends to spread a carrier. The trapped electron's energy is taken from its orbital, as calculated in the same structure without that carrier. Not all of that study's levels are settled.", "At a charge of +2, one O atom nearby moves 3.1 Å, into the empty site (so that the vacancy is then on that atom's site), and then has 1 Nb at 1.87 Å and 2 Mg at 2.05 Å. At a charge of +1, with one unpaired electron and 88% of the atoms' spin on one Nb, one O atom nearby moves 3.1 Å, into the empty site (so that the vacancy is then on that atom's site), and then has 1 Nb at 1.91 Å and 2 Mg at 2.00 Å. At a charge of 0, its nearest Nb (at first 1.85 Å away) moves about 0.1 Å outwards, and its 2 nearest Mg (at first 2.04 Å away) move by under 0.05 Å on average. At a charge of −1, with one unpaired electron and 82% of the atoms' spin on one Nb, its nearest Nb (at first 1.85 Å away) moves about 0.05 Å outwards, and its 2 nearest Mg (at first 2.04 Å away) move about 0.05 Å inwards. At a charge of −3, with one unpaired electron and 83% of the atoms' spin on three Nb, its nearest Nb (at first 1.85 Å away) moves about 0.2 Å outwards, and its 2 nearest Mg (at first 2.04 Å away) move by under 0.05 Å on average.", "At a charge of −3, DD-RSH-CAM leaves a force of 1.3 eV/Å, net of any in the perfect cell, on an atom, so that state might gain up to some tenths of an eV by relaxing. With self-interaction taken out, the study in r²SCAN traps an electron 1.89 eV from the conduction-band bottom, at a charge of +1. Methods can differ by half an eV or more on such a carrier, even on one structure.", "At a charge of −3 the defect has more electrons than its kind usually holds. The extra electrons may be trapped on the host's atoms beside it, and no run shows whether they would be lower if trapped far away.", "At a charge of +2 and +1 the vacancy has moved from the site that is named to a neighbouring one, which may be of another kind. Only the nearest neighbours are listed, so longer bonds may be left out.", "The charge +1 is stable by only 0.08 eV, which is within this method's error, so it may not be stable at all. In the study in r²SCAN, the last electron at a charge of −1 is bound hardly more deeply, if at all, than one that traps itself in the perfect crystal, which gains 0.91 eV with its self-interaction avoided. So it may belong or pass to the host, and that charge may not be stable."]}, "run_times": {"this_property": ["Our DFT code, r²SCAN DFPT permittivity and Born charges with their ground state (26 atoms, 45 k-points, further k-points of its own for the field's response): 17 s on 16 vCPUs (AMD EPYC).", "Our DFT code, RPA@r²SCAN dielectric matrix at one q-point with its ground state (26 atoms, 3 k-points, 1,299 empty bands, 150 eV screening cutoff): 47 s on 16 vCPUs (Intel Xeon).", "Our DFT code, DD-RSH-CAM single point (26 atoms, 3×3×3 k-mesh): 43 s on 16 vCPUs (Intel Xeon).", "Our DFT code, DD-RSH-CAM's screened stand-in single point with band energies (26 atoms, 3×3×3 k-mesh, bands at 4 k-points): 2.8 min on 16 vCPUs (Intel Xeon).", "Our DFT code, r²SCAN single point (26 atoms, 45 k-points): 11 s on 4 vCPUs (Intel Xeon).", "Our DFT code, HSE06 single point with band energies (26 atoms, 3×3×3 k-mesh, bands at 4 k-points): 2.0 min on 16 vCPUs (Intel Xeon).", "Our DFT code, r²SCAN single point with band energies (26 atoms, 90 k-points, bands at 4 k-points): 23 s on 4 vCPUs (Intel Xeon).", "Our DFT code, r²SCAN DFPT Γ-point phonons, permittivity and Born charges with their ground state (26 atoms, 45 k-points, further k-points of its own for the field's response): 55 s on 16 vCPUs (AMD EPYC).", "pydefect, finite-size charge corrections, 34 runs: 2 to 4 s each on 4 vCPUs, summing to 86 s.", "Its runs, timed or not, include those on the perfect crystal, and the semilocal search for the defect's structures."]}}